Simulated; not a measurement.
{"series": "Scattering at CuAl2(001), ending in Al, with about 8 annealed adsorbed atoms on each nm²", "what_changes": "the element", "about": "These values are gathered from the members' own records, and the series may have further members that aren't given here. A pair of members is compared in the methods that have both. The methods disagree on it if two put it in opposite orders, each by more than any stated margin, and it's otherwise too close to tell if one is within that margin. Signs are counted likewise. A percentage is null where the mean size is within the margin. Agreement between methods doesn't show that they're right.", "quantities": [{"quantity": "drift_lost", "methods_and_checks": ["Plane-wave PAW DFT in the DFT code gave the probabilities with which the face reflects each Bloch state at the Fermi level of a half-infinite crystal into each other one. Boltzmann's equation then gave what that costs a current along the face, with the crystal's own band velocities and one mean free path for all states. Nothing is fitted. Structures were relaxed in r²SCAN (with rVV10 under a sheet), in cells about 1 nm wide, but for steps and ordered layers. A learned potential first relaxed any defects and roughness, and annealed or melted any cover that was laid at random, which may have ordered. All methods share those structures. Faces and their endings were chosen by their geometry, and not by their energies. drift_lost is 0 for a face that keeps every electron's velocity along it, and 1 for a diffuse one, and it passes 1 where electrons are turned back. One minus it is the specularity that gives a thick film the same resistivity under Fuchs' boundary condition on this crystal's own Fermi surface. That isn't the one that the free-electron formula would fit, nor the share that keeps its wavevector. The added resistivity times the thickness is for one such face on a film that is much thicker than the mean free path, and doesn't depend on that path. Both are means over the current's directions in the face, unless one is named. A point defect's cross-section is the rise in drift_lost over the flat bare face's, times the area for each defect. The atoms are frozen. Left out are roughness on scales beyond the cell, any conduction by surface states or by a covering layer itself, collisions while an electron lingers at the face, and a thin film's own quantised bands. This method missed its lab check. The main method differed from 14 measured rises in resistivity of thin single-crystal films, of 6 elemental metals, by a factor of 1.8 on average (all too low), with a guessed roughness or cover and the other face diffuse. In the one magnet it was over fourfold too low. It differed from 12 measured effects of covering or roughening a face by a factor of 2.0 on average, and on differences between one metal's covers did hardly better than predicting none. Nearly all of those measurements are from one laboratory. No compound has a firm check. Earlier calculations of scattering at faces missed too. For adsorbates in eight small cells, a cutoff of 570 eV, a thicker slab and a denser self-consistent mesh each moved drift_lost by at most 1.5%, four times the summed k-points by at most 3% (but one bare face's by 7%), and a deeper and finer relaxation by at most 6%. Cells 1.5 times as wide moved it by at most 3% for four rough faces and by +13% for an oxidised one, and raised four lone adsorbates' cross-sections by 0 to 23%. A smearing of 0.2 eV can itself change a face's reflections. Quantum wave packets, in tight-binding models fitted to DFT, were run on wide unrelaxed films 4 to 10 nm thick, with a lifetime of 15 fs. Their rise over the bulk's resistivity was the following multiple of this model's for the same finite film: 1.07 to 1.4 for rough Cu(111) and Cu(100), 1.4 to 1.6 for rough Rh(111), 1.6 to 2.4 for rough Mo(100), 0.8 to 0.9 for flat Cu(111), 1.2 to 1.3 for flat Rh(111), and 1.6 to 1.9 for flat Mo(100). On flat Cu(100) they gave a rise of 2 to 4%, where this model gives under 0.5%."], "members": [{"member": "flat and bare", "r²SCAN": 0.179, "PBEsol": 0.172, "LAK": 0.18}, {"member": "about 8 O atoms on each nm², laid at random and annealed", "note": "Its two samples' drift_lost differs by 0.05.", "r²SCAN": 0.711, "PBEsol": 0.7, "LAK": 0.713}], "agreement": {"margin": 0.02, "all methods": {"on_each_member's_sign": {"agree": 2, "disagree": 0}, "on_each_pair's_order": {"agree": 1, "disagree": 0}}, "PBEsol against r²SCAN": {"on_each_member's_sign": {"agree": 2, "disagree": 0}, "on_each_pair's_order": {"agree": 1, "disagree": 0}, "mean_difference": -0.009, "mean_absolute_difference_as_percent_of_the_mean_size": 2.0, "mean_absolute_difference_in_changes_between_members_as_percent_of_their_mean_size": 0.8}, "LAK against r²SCAN": {"on_each_member's_sign": {"agree": 2, "disagree": 0}, "on_each_pair's_order": {"agree": 1, "disagree": 0}, "mean_difference": 0.0015, "mean_absolute_difference_as_percent_of_the_mean_size": 0.3, "mean_absolute_difference_in_changes_between_members_as_percent_of_their_mean_size": 0.2}}}]}